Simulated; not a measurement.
{"formula": "AgCo(SO4)2", "space_group": "C2/m", "property": "lattice thermal conductivity", "of": {"temperature_K": 300}, "method": {"name": "harmonic phonons by finite displacements in r²SCAN+U", "program": "Our DFT code for the forces and phonopy 4.13 for the interpolation, with our own scripts for the force constants and sums", "known_error": "In our tests of r²SCAN, 11 of 136 crystals with a measured structure had an imaginary mode, and in 7 crystals whose lowest mode was at 20i to 73i cm⁻¹, VASP's lay within 9 cm⁻¹ of it."}, "notes": ["The electrons are smeared by 0.15 eV, which weakens any anomaly that comes from the Fermi surface.", "r²SCAN can invent an imaginary mode in a magnetic metal: in our test it gave a stable ferromagnet (hcp Co) a large one, in two programs.", "The k-points can move a metal's low modes far: in our tests a denser mesh raised one by half in one metal, and made a large imaginary one real in another.", "Wavevectors q are in the reciprocal axes of the conventional cell.", "The remaining notes are on the crystal's structure and ground state.", "r²SCAN+U can choose the wrong magnetic order, or give one to a crystal that really has none."], "caution": "Some of these results are doubtful; see the notes after them.", "structure": {"cell": {"a": 8.078, "b": 5.28, "c": 6.908, "beta": 93.73}, "sites": [["Ag", "2a", 0, 0, 0], ["Co", "2c", 0, 0, 0.5], ["S", "4i", 0.3493, 0, 0.2681], ["O", "4i", 0.2409, 0, 0.428], ["O", "4i", 0.2592, 0, 0.0747], ["O", "8j", 0.0423, 0.2704, 0.7205]], "relaxed_in": "r²SCAN+U (U = 2.3 eV on Co)", "starting_structure": "a calculated one, made by putting other elements into a structure from the Materials Project or the Crystallography Open Database and relaxing it with the learned potential PET-OMat"}, "values": {"conductivity_W_per_m_K": null}, "ground_state": {"method": "r²SCAN+U", "program": "our DFT code", "energy_above_hull_meV_per_atom": 5, "magnetic_order": "antiferromagnetic", "kind_of_order_is_decided_in_this_method": false}, "notes_on_the_results": {"notes": ["No conductivity was calculated, since the Boltzmann equation needs every phonon to be real.", "There are imaginary modes at 2 of the 6 wavevectors that were calculated. The lowest calculated mode is 57i cm⁻¹ at the zone-boundary point q = (1, 0, 0). It has 96% of its kinetic energy on O. O moves furthest. So the crystal, as calculated, would distort at 0 K, unless zero-point motion prevents it. Heat can make such a structure stable, which harmonic phonons can't show.", "The remaining notes are on the crystal's structure and ground state.", "The magnetic order is undecided, since the lowest states are too close to rank with confidence.", "The crystal comes out as a metal with its U, which suits insulators: a U favours moments, and an order of charges or orbitals that would open a gap can be missed."]}, "run_times": {"this_property": ["Our DFT code, r²SCAN+U single point, 136 runs (spin-polarised): from 45 s (24 atoms, 240 k-points) to 15 min (48 atoms, 288 k-points) on 16 vCPUs (AMD EPYC), summing to 13 h.", "Our DFT code, r²SCAN+U single point (48 atoms, 288 k-points, spin-polarised): 7.1 min on 32 vCPUs (AMD EPYC).", "phonopy, phonon spectrum and thermal properties from given force constants (12 atoms): 2 s on 4 vCPUs (AMD EPYC).", "phonopy, phonon density of states from given force constants (12 atoms): 1 s on 4 vCPUs (AMD EPYC).", "Together these used 209 vCPU-hours."]}}